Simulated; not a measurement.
{"title": "A matched pair for the selective deposition of Si₃N₄: SiH₂I₂, with BuSH as the inhibitor, on Cu(111) and on SiOCH", "precursor": "SiH₂I₂ [diiodosilane]", "inhibitor": "BuSH [butanethiol]", "co-reactant": "NH₃ [ammonia]", "series": ["Selective deposition: each precursor, after BuSH [butanethiol], on two surfaces. The first is bare Cu(111), and the second is methylated amorphous SiO₂ (a model of SiOCH), with 2.8 Si–CH₃ and 1.4 OH per nm²"], "method": "Plane-wave PAW DFT, on periodic slabs. Learned potentials quenched any glass and proposed the poses and paths, and r²SCAN+rVV10 refined the lowest, so it gives the structures, bond lengths and charges. The other functionals' energies are single points on those structures, with hybrids only where the slab has a gap. A lower pose or path may exist, and only a few sorts of first reaction were searched. On a layer those were up to three sorts at what is left of the surface, and one attack on the inhibitor.", "known_errors": "Such calculations failed our test of whether they predict a measured selectivity. A kinetic rule, which we fixed beforehand, turned their energies into a call of growth on one surface, on the other, or with no selectivity. It was right for 22 of 50 published cases (44%), where always saying “no selectivity” is right for 25. Of the 25 selective cases it got 6 and had 3 backwards, and it called 9 of the other 25 selective. Where all the functionals agreed it was right for 19 of 38. On 24 further cases it got 11, as does that same guess. This tests the slabs, the energies and that rule together, and says nothing of any one energy's accuracy. The simpler comparisons of rates that are given here weren't tested themselves, and neither they nor the methods' agreement should be read as a forecast of whether or where a film grows. Each surface is one small, ideal patch, which is taken to stay as it is. A rate is that of the most reactive site that was found, however scarce, so a face with few such sites can seem as reactive as one with many. Steps, grain boundaries, dirt, later reactions, the precursor's decomposition in the gas and the growth of nuclei are left out, so a ratio of first steps' rates isn't a film's selectivity. This method's transition states missed our check against measurements: r²SCAN+rVV10 put 18 of 19, mostly of small molecules on silicon and metals, lower against the gas than experiments do, and was off by 0.38 eV on average (76% of their mean size, or 3.7 decades in a rate at 250 °C), and rev-vdW-DF2 by 0.30 eV (59%). A second check judged r²SCAN+rVV10's mean errors by pass marks that we fixed beforehand. Its measurements are mostly of small molecules, and its desorptions mostly of weakly bound ones, near 200 K. The 55 free-energy barriers to desorption from metals were 22% off, mostly too high, which passes, but is no better than guessing one value for all (rev-vdW-DF2 was 30% off, mostly too low, and misses). Without Au and Ag r²SCAN+rVV10's error is 32%, which would miss. The 31 on bare oxides and graphite were 18% off, which passes (rev-vdW-DF2 was 29% off, and misses). The 20 prefactors of desorption were 1.5 decades off, mostly too high, which only just passes, but is no better than guessing one value for all. The 16 free-energy barriers to a first reaction on metals were 26% off, mostly too low, which misses (rev-vdW-DF2 was 26% off, mostly too low, and misses). The 14 free-energy barriers to a layer's decomposition on metals were 51% off, mostly too high, which misses, and is no better than guessing one value for all (rev-vdW-DF2 was 50% off, and misses). The worst was four times too high, in a perfect layer that left its fragments no free site, and 3 more layers gave no value. The 10 chances that a precursor reacts at a collision were 4.2 decades off, too high in 8, which misses, and is no better than guessing one value for all (rev-vdW-DF2 was 4.0 decades off, too high in 8, and misses). About half of those references are our estimates from the dose that saturates a face, whereas the calculation is for its best site. The 12 chances that H₂ or CH₄ reacts at a collision with a metal were 1.6 decades off, too high in 12, which passes (rev-vdW-DF2 was 1.0 decades off, too high in 10, and passes). The 43 full layers' densities were 27% off, which misses. On metals the outcome was right for 42 of 43 molecules that react on heating, and 18 of 27 that leave whole, which misses. Another 5 of its slowest cases hadn't ended. No rate was checked for a precursor of Mo, Ru or Hf, on a native oxide, or for any precursor on a layer. The SiOCH slab may not be in its lowest form. ", "definitions": "Energies are electronic ones, in eV, with no zero-point term. A binding energy, a top and a reaction energy count from the surface and the molecule apart, and are negative where they lie lower. A reaction's top is its highest saddle, or what stands in for one, and its products may lie higher still. Its barrier is that top above the whole molecule's bound state, as it's given. No barrier was searched between that state and the gas or a path's start, so the desorption barrier is taken as the binding's size. A reaction's values are those of the site where its path was followed, and its product may lie lower at another. A table of the fastest reaction's rates takes each method's own fastest at each temperature. But on a layer each reaction's way in from the gas was followed too, and gives the top where it's the harder step. A layer's loss counts from the intact layer, with any co-reactant apart. It's that of one of the better-held molecules, so a weaker one may go sooner, and the last ones later. A method that has no value for it is given r²SCAN+rVV10's in the fates. Those and the uptakes are a freshly dosed layer's, before any co-reactant. A star marks what is bound to the surface, and ·H a molecule or ligand that has taken up a hydrogen.", "rates": {"about": "Rates are by transition-state theory, from each named method's energies on r²SCAN+rVV10's structures, with a value for each temperature. The spread is the range of the methods' logarithms. rev-vdW-DF2 and optB88-vdW are close kin, so their agreement shows little. Gases are ideal, with their translation, rigid rotation, symmetry number and spin. Calculated vibrations are r²SCAN+rVV10's harmonic ones, of the whole molecule and of the surface's light atoms that it engages. A small imaginary one counts as real, and any under 50 cm⁻¹ is raised to that. Vibrations from the clean face are r²SCAN+rVV10's harmonic ones for the same sort of state without the inhibitor, so they leave out any entropy that crowding takes. Estimated vibrations come from a rule of ours, which turns a gas's rigid motions into soft vibrations and is fitted to calculated ones, so their prefactors are only typical ones. On 919 calculated states, most of them outside that fit, it misses the free energy's thermal part by 12% on average (about 13-fold in a rate at 280 °C), and by far more with bulky ligands, so it's shifted to match a like calculated state where there is one. Every site is taken to cover 0.2 nm², to match the calculated one, to ignore its neighbours and to trap each molecule that strikes it while it's empty. Desorption follows from that by detailed balance. “At once” marks a constant over kT/h, about 10¹³ s⁻¹, where this theory fails and no spread is given. A reaction's rate is how fast an unreacted site is converted for good, if that were its only reaction. A product can fall back until its by-product leaves, or until a further step uses it up, which is assumed to take a second. Only the time that a site spends unreacted is counted, so a rate can exceed that step's. A reaction with no barrier, whose product lies below the bound molecule, is taken straight from the gas, with no wait as that molecule, so its rate is an upper limit. A layer's group that leaves as a molecule counts as lost only once it's in the gas. An H atom that splits off an arriving molecule on a metal is assumed not to return. The rate includes the wait for a molecule, so it can't exceed the collisions, and methods that all reach that limit may still differ on the barrier. Tunnelling, other conformers and a weakly bound molecule's free gliding are left out, so the spread isn't the whole error. These are single steps on an ideal face, and not rates of growth.", "celsius": [250, 400, 550], "pressures_Pa": {"precursor": 10, "inhibitor": 100, "co-reactant": 100}}, "surfaces": {"Cu(111)": {"is": "bare Cu(111)", "work_function_eV": {"r²SCAN+rVV10": 4.93}}, "SiOCH": {"is": "methylated amorphous SiO₂ (a model of SiOCH), with 2.8 Si–CH₃ and 1.4 OH per nm²", "note": "This is one patch of 1.5 nm² of one glass, whose sites differ from each other and from other patches'. It has strained small rings, and hollows about 5 Å deep. Its methyls are all on top, where a real low-k film also has them inside, and often pores.", "slab's_band_edges_from_the_vacuum_eV": {"r²SCAN+rVV10": {"highest_filled": -7.73, "lowest_empty": -1.43}, "HSE06-D3(BJ)": {"highest_filled": -8.57, "lowest_empty": -1.24}}}}, "precursor_on_the_clean_surfaces": {"Cu(111)": {"cell": "0.88 nm², 64 atoms before the gas, 4×4 k-points and 510 eV", "doubts": ["Some of these results are doubtful; see the notes after them."], "whole_molecule": {"held_by": "2 bonds between its Si and the face's Cu and 6 bonds between its I and the face's Cu", "shortest_distances_Å": {"its Si to the face's Cu": 2.38, "its I to the face's Cu": 2.66}, "its_most_stretched_bond": "Si–I, by 22%", "bader_charge_of_the_bound_molecule_e": -0.34, "binding_energy_eV": {"r²SCAN+rVV10": -2.56, "rev-vdW-DF2": -2.02, "optB88-vdW": -1.96, "spread": "0.60 eV (23%)"}, "vibrations": "calculated", "desorption": {"log10_prefactor_per_second_at_400_C": 16.2, "log10_rate_constant_per_second": {"r²SCAN+rVV10": [-7.3, -2.0, 1.3], "rev-vdW-DF2": [-2.1, 2.0, 4.6], "optB88-vdW": [-1.4, 2.5, 5.0], "spread": [5.9, 4.5, 3.7]}}}, "fastest_reaction_by_r²SCAN+rVV10_at_400_C": {"equation": "SiH₂I₂ → SiH₂I* + I*", "doubts": ["Some of these results are doubtful; see the notes after them."], "sort": "scission of its Si–I bond", "bader_charge_of_the_gas's_atoms_at_its_end_e": -0.36, "reaction_energy_eV": {"r²SCAN+rVV10": -2.66, "rev-vdW-DF2": -2.06, "optB88-vdW": -1.99, "spread": "0.67 eV (25%)"}, "vibrations": "calculated", "notes_on_the_results": {"doubts": ["No barrier was found on the path to its product, so its rate is an upper limit."]}}, "other_reactions": [{"equation": "SiH₂I₂ → SiHI₂* + H*", "r²SCAN+rVV10": {"top_eV": -1.25, "reaction_energy_eV": -1.69}}], "notes_on_the_results": {"doubts": ["The bound molecule has a bond far longer than in the gas (Si–I, by 22%), so it's only loosely called whole."]}}, "SiOCH": {"cell": "1.45 nm², 109 atoms before the gas, 1×1 k-points and 540 eV", "whole_molecule": {"held_by": "1 hydrogen bond between its I and the face's H", "shortest_distances_Å": {"its I to the face's H": 2.76}, "bader_charge_of_the_bound_molecule_e": 0.07, "binding_energy_eV": {"r²SCAN+rVV10": -0.56, "rev-vdW-DF2": -0.56, "optB88-vdW": -0.78, "HSE06-D3(BJ)": -0.85, "ωB97M-V": -0.65, "spread": "0.29 eV (52%)"}, "vibrations": "calculated", "desorption": {"log10_rate_constant_per_second": {"r²SCAN+rVV10": [12.6, "at once", "at once"], "rev-vdW-DF2": [12.7, "at once", "at once"], "optB88-vdW": [10.5, 11.9, 12.8], "HSE06-D3(BJ)": [9.9, 11.5, 12.4], "ωB97M-V": [11.8, 12.9, "at once"], "spread": [2.8, null, null]}}}, "fastest_reaction_by_r²SCAN+rVV10_at_400_C": {"equation": "O–H* + SiH₂I₂ → O–SiH₂I* + HI", "sort": "exchange of its I with the face's O–H", "lengths_at_its_top_Å": {"O–H, parting": 0.99, "Si–I, parting": 2.75, "H–I, forming": 2.36, "Si–O, forming": 1.87}, "barrier_eV": {"r²SCAN+rVV10": 0.83, "rev-vdW-DF2": 0.89, "optB88-vdW": 0.94, "HSE06-D3(BJ)": 0.94, "ωB97M-V": 0.92, "spread": "0.11 eV (13%)"}, "top_eV": {"r²SCAN+rVV10": 0.27, "rev-vdW-DF2": 0.33, "optB88-vdW": 0.16, "HSE06-D3(BJ)": 0.09, "ωB97M-V": 0.26, "spread": "0.24 eV (89%)"}, "reaction_energy_with_the_by_product_in_the_gas_eV": {"r²SCAN+rVV10": -0.52, "rev-vdW-DF2": -0.48, "optB88-vdW": -0.65, "HSE06-D3(BJ)": -0.6, "ωB97M-V": -0.62, "spread": "0.17 eV (33%)"}, "desorption_barrier_of_the_by_product_eV": {"r²SCAN+rVV10": 0.19, "rev-vdW-DF2": 0.16, "optB88-vdW": 0.23, "HSE06-D3(BJ)": 0.25, "ωB97M-V": 0.2, "spread": "0.09 eV (47%)"}, "vibrations": "calculated", "log10_prefactor_per_second_at_400_C": 11.1}, "other_reactions": [{"equation": "O–H* + SiH₂I₂ → O–SiHI₂* + H₂", "r²SCAN+rVV10": {"top_eV": 0.9, "reaction_energy_with_the_by_product_in_the_gas_eV": -1.3}}]}}, "inhibitor_on_the_clean_surfaces": {"Cu(111)": {"cell": "0.88 nm², 64 atoms before the gas, 4×4 k-points and 510 eV", "whole_molecule": {"held_by": "1 bond between its S and the face's Cu", "shortest_distances_Å": {"its S to the face's Cu": 2.34}, "bader_charge_of_the_bound_molecule_e": 0.05, "binding_energy_eV": {"r²SCAN+rVV10": -1.14, "rev-vdW-DF2": -0.9, "optB88-vdW": -1.0, "spread": "0.24 eV (21%)"}, "vibrations": "calculated", "desorption": {"log10_prefactor_per_second_at_400_C": 17.0, "log10_rate_constant_per_second": {"r²SCAN+rVV10": [7.0, 9.3, 10.7], "rev-vdW-DF2": [9.3, 11.1, 12.1], "optB88-vdW": [8.4, 10.4, 11.6], "spread": [2.3, 1.8, 1.4]}}}, "fastest_reaction_by_r²SCAN+rVV10_at_400_C": {"equation": "BuSH → SBu* + H*, by S–H scission", "doubts": ["Some of these results are doubtful; see the notes after them."], "sort": "scission of its S–H bond", "lengths_at_its_top_Å": {"S–H, parting": 1.67}, "bader_charge_of_the_gas's_atoms_at_its_end_e": -0.68, "barrier_eV": {"r²SCAN+rVV10": 0.41, "rev-vdW-DF2": 0.47, "optB88-vdW": 0.56, "spread": "0.15 eV (37%)"}, "top_eV": {"r²SCAN+rVV10": -0.73, "rev-vdW-DF2": -0.43, "optB88-vdW": -0.44, "spread": "0.30 eV (41%)"}, "reaction_energy_eV": {"r²SCAN+rVV10": -1.89, "rev-vdW-DF2": -1.42, "optB88-vdW": -1.44, "spread": "0.47 eV (25%)"}, "vibrations": "calculated", "log10_prefactor_per_second_at_400_C": 13.2, "notes_on_the_results": {"doubts": ["By r²SCAN+rVV10 at 400 °C its H could return within a second, so its rate holds only if that H is carried off.", "Its reaction energy is that of a lower form of the product, to which no way was calculated."]}}, "log10_rate_of_the_fastest_reaction_per_site_per_second": {"r²SCAN+rVV10": [5.4, 5.3, 5.2], "rev-vdW-DF2": [5.2, 4.6, 4.0], "optB88-vdW": [5.2, 4.6, 4.1], "spread": [0.2, 0.7, 1.2]}, "other_reactions": [{"equation": "BuSH → SH* + C₄H₉*", "doubts": ["Some of these results are doubtful; see the notes after them."], "r²SCAN+rVV10": {"top_eV": -0.16, "reaction_energy_eV": -1.34}, "notes_on_the_results": {"doubts": ["At 400 °C its product mostly falls back.", "Its reaction energy is that of a lower form of the product, to which no way was calculated."]}}]}, "SiOCH": {"cell": "1.45 nm², 109 atoms before the gas, 1×1 k-points and 540 eV", "whole_molecule": {"held_by": "1 hydrogen bond between its S and the face's H and 1 hydrogen bond between its H and the face's O", "shortest_distances_Å": {"its S to the face's H": 2.22, "its H to the face's O": 2.27}, "bader_charge_of_the_bound_molecule_e": 0.06, "binding_energy_eV": {"r²SCAN+rVV10": -0.76, "rev-vdW-DF2": -0.75, "optB88-vdW": -0.96, "HSE06-D3(BJ)": -0.87, "ωB97M-V": -0.77, "spread": "0.21 eV (28%)"}, "vibrations": "calculated", "desorption": {"log10_prefactor_per_second_at_400_C": 16.7, "log10_rate_constant_per_second": {"r²SCAN+rVV10": [10.8, 12.1, 12.9], "rev-vdW-DF2": [10.8, 12.2, 13.0], "optB88-vdW": [8.8, 10.5, 11.6], "HSE06-D3(BJ)": [9.6, 11.2, 12.2], "ωB97M-V": [10.6, 12.0, 12.8], "spread": [2.0, 1.7, 1.4]}}}, "fastest_reaction_by_r²SCAN+rVV10_at_400_C": {"equation": "OH* + BuSH → SBu* + H₂O", "sort": "condensation of its S–H with the face's O–H group", "lengths_at_its_top_Å": {"S–H, parting": 1.76, "Si–O, parting": 1.8, "H–O, forming": 1.11, "Si–S, forming": 2.4}, "barrier_eV": {"r²SCAN+rVV10": 1.68, "rev-vdW-DF2": 1.66, "optB88-vdW": 1.78, "HSE06-D3(BJ)": 1.77, "ωB97M-V": 1.82, "spread": "0.16 eV (10%)"}, "top_eV": {"r²SCAN+rVV10": 0.92, "rev-vdW-DF2": 0.91, "optB88-vdW": 0.81, "HSE06-D3(BJ)": 0.89, "ωB97M-V": 1.05, "spread": "0.24 eV (26%)"}, "reaction_energy_with_the_by_product_in_the_gas_eV": {"r²SCAN+rVV10": 0.29, "rev-vdW-DF2": 0.25, "optB88-vdW": 0.14, "HSE06-D3(BJ)": 0.13, "ωB97M-V": 0.24, "spread": "0.16 eV (55%)"}, "desorption_barrier_of_the_by_product_eV": {"r²SCAN+rVV10": 0.32, "rev-vdW-DF2": 0.26, "optB88-vdW": 0.31, "HSE06-D3(BJ)": 0.26, "ωB97M-V": 0.28, "spread": "0.06 eV (19%)"}, "vibrations": "calculated and estimated", "log10_prefactor_per_second_at_400_C": 11.5}, "log10_rate_of_the_fastest_reaction_per_site_per_second": {"r²SCAN+rVV10": [-9.6, -7.5, -6.1], "rev-vdW-DF2": [-9.5, -7.4, -6.1], "optB88-vdW": [-8.5, -6.7, -5.5], "HSE06-D3(BJ)": [-9.2, -7.3, -5.9], "ωB97M-V": [-10.2, -8.4, -6.9], "spread": [1.7, 1.7, 1.4]}, "other_reactions": [{"equation": "BuSH → SBu* + H*, by S–H scission, opening one of the face's Si–O bonds", "r²SCAN+rVV10": {"top_eV": 0.71, "reaction_energy_eV": -0.4}, "notes_on_the_results": {"doubts": ["At 400 °C its product mostly falls back."]}}]}}, "inhibitor_layers": {"Cu(111)": {"form": "a layer of C₄H₉S from BuSH, held by S–Cu bonds (BuSH → C₄H₉S* + ½ H₂)", "molecules_in_the_cell": 9, "molecules_per_nm2": 6.1, "height_Å": 7.9, "bonds_to_the_face": {"S–Cu": {"for_each_molecule": 3.0, "mean_Å": 2.31}}, "share_of_the_face_hidden_from_above": 0.97, "widest_opening_from_above_Å": 0.4, "widest_opening_with_one_missing_Å": 2.2, "energy_of_adding_the_first_eV": {"r²SCAN+rVV10": -1.59, "rev-vdW-DF2": -1.2, "optB88-vdW": -1.23, "spread": "0.39 eV (25%)"}, "loss_by_heat": {"equation": "C₄H₉S* → C₄H₉* + S*", "doubts": ["Some of these results are doubtful; see the notes after them."], "top_eV": {"r²SCAN+rVV10": 1.55, "rev-vdW-DF2": 1.43, "optB88-vdW": 1.41, "spread": "0.14 eV (9%)"}, "reaction_energy_eV": {"r²SCAN+rVV10": 1.39, "rev-vdW-DF2": 1.29, "optB88-vdW": 1.25, "spread": "0.14 eV (10%)"}, "vibrations": "calculated and estimated", "log10_rate_of_crossing_its_top_per_molecule_per_second": {"r²SCAN+rVV10": [-1.6, 1.6, 3.7], "rev-vdW-DF2": [-0.5, 2.5, 4.4], "optB88-vdW": [-0.3, 2.7, 4.6], "spread": [1.3, 1.1, 0.9]}, "notes_on_the_results": {"doubts": ["By r²SCAN+rVV10 at 400 °C its product mostly falls back, so its rate of crossing is an upper limit on its decomposing by this path.", "In C₄H₉S* → C₄H₉* + S* nothing was followed to the gas. Its products lie where the path ended, which may be far above their lowest places. So the molecule may decompose nearly as fast as it crosses that top."]}}, "loss_by_NH₃": {"equation": "C₄H₉S* + NH₃ → BuSH + NH₂*", "doubts": ["Some of these results are doubtful; see the notes after them."], "top_eV": {"r²SCAN+rVV10": 1.56, "rev-vdW-DF2": 1.52, "optB88-vdW": 1.49, "spread": "0.07 eV (4%)"}, "reaction_energy_with_the_by_product_in_the_gas_eV": {"r²SCAN+rVV10": 2.44, "rev-vdW-DF2": 2.21, "optB88-vdW": 2.37, "spread": "0.23 eV (9%)"}, "vibrations": "calculated", "log10_rate_per_molecule_per_second": {"r²SCAN+rVV10": [-15.4, -10.5, -7.8], "rev-vdW-DF2": [-13.3, -9.6, -7.5], "optB88-vdW": [-14.7, -10.0, -7.4], "spread": [2.1, 0.9, 0.4]}, "notes_on_the_results": {"doubts": ["A stretch of its way has no located saddle, and a higher one may lie there.", "This is of NH₃'s binding. No bound state of the whole molecule was found."]}}}, "SiOCH": {"no_layer": "No layer was built, since by r²SCAN+rVV10 the whole molecule leaves within a second even at 100 °C, and no reaction that was found would leave a lasting product within an hour at 1 kPa and up to 400 °C."}}, "precursor_on_a_full_layer": {"Cu(111)": {"note": "These take the layer as given, though r²SCAN+rVV10 doesn't show it to stay at 400 or 550 °C.", "cell": "1.48 nm², with 234 atoms in the slab and its layer, 2×2 k-points and a cutoff of 510 eV", "whole_molecule": {"held_by": "no bond or hydrogen bond, going by distances", "shortest_distances_Å": {"its I to an inhibitor's H": 3.47}, "height_of_its_Si_above_the_undisturbed_layer's_highest_heavy_atom_Å": 3.4, "bader_charge_of_the_bound_molecule_e": 0.02, "binding_energy_eV": {"r²SCAN+rVV10": -0.29, "rev-vdW-DF2": -0.29, "optB88-vdW": -0.43, "spread": "0.14 eV (48%)"}, "vibrations": "estimated", "desorption": {"log10_rate_constant_per_second": {"r²SCAN+rVV10": ["at once", "at once", "at once"], "rev-vdW-DF2": ["at once", "at once", "at once"], "optB88-vdW": ["at once", "at once", "at once"]}}}, "fastest_reaction_by_r²SCAN+rVV10_at_400_C": {"equation": "SiH₂I₂ → SiHI₂* + H*, where the product has changes beyond this equation (1 I parted from the Si and 1 Si–S bond formed with an inhibitor's S)", "doubts": ["Some of these results are doubtful; see the notes after them."], "sort": "scission of its Si–H bond", "lengths_at_its_top_Å": {"Si–H, parting": 1.73}, "barrier_eV": {"r²SCAN+rVV10": 2.34, "rev-vdW-DF2": 2.52, "optB88-vdW": 2.76, "spread": "0.42 eV (18%)"}, "top_eV": {"r²SCAN+rVV10": 2.05, "rev-vdW-DF2": 2.23, "optB88-vdW": 2.33, "spread": "0.28 eV (14%)"}, "vibrations": "estimated", "log10_prefactor_per_second_at_400_C": 14.2, "notes_on_the_results": {"doubts": ["By r²SCAN+rVV10 at 400 °C its H could return within a second, so its rate holds only if that H is carried off.", "Its saddle wasn't followed down to the reactants and the products.", "The search moved inhibitors by up to 2.0 Å across the face, and the energies include that. No barrier to those moves was calculated, so the layer may block more than this shows.", "Other bonds changed too, or an inhibitor was pushed up, and the energies include that."]}}, "log10_rate_of_the_fastest_reaction_per_site_per_second": {"r²SCAN+rVV10": [-18.9, -14.5, -11.6], "rev-vdW-DF2": [-20.7, -15.8, -12.7], "optB88-vdW": [-18.7, -14.8, -13.3], "spread": [2.0, 1.3, 1.7]}, "other_reactions": [{"equation": "SiH₂I₂ → SiH₂I* + I*, where the product has changes beyond this equation (1 H parted from the Si and 1 Si–S bond formed with an inhibitor's S)", "doubts": ["Its way in between the inhibitors wasn't followed all the way from the gas, and may have a higher point.", "Some of these results are doubtful; see the notes after them."], "notes_on_the_results": {"doubts": ["It rises to its products, with no saddle.", "At 400 °C its product mostly falls back.", "The search moved inhibitors by up to 2.4 Å across the face, and the energies include that. No barrier to those moves was calculated, so the layer may block more than this shows.", "Other bonds changed too, or an inhibitor was pushed up, and the energies include that."]}}]}}, "precursor_on_a_layer_with_one_molecule_missing": {"Cu(111)": {"note": "These take the layer as given, though r²SCAN+rVV10 doesn't show it to stay at 400 or 550 °C.", "cell": "1.48 nm², with 220 atoms in the slab and its layer, 2×2 k-points and a cutoff of 510 eV", "not_searched": ["No further reaction was searched, since in the learned potential the precursor reacts freely with the face itself."], "whole_molecule": {"held_by": "no bond or hydrogen bond, going by distances", "shortest_distances_Å": {"its I to the face's Cu": 3.66}, "height_of_its_Si_above_the_undisturbed_layer's_highest_heavy_atom_Å": -1.3, "bader_charge_of_the_bound_molecule_e": -0.01, "binding_energy_eV": {"r²SCAN+rVV10": -0.85, "rev-vdW-DF2": -0.67, "optB88-vdW": -0.9, "spread": "0.23 eV (27%)"}, "vibrations": "estimated", "desorption": {"log10_prefactor_per_second_at_400_C": 16.9, "log10_rate_constant_per_second": {"r²SCAN+rVV10": [10.0, 11.6, 12.5], "rev-vdW-DF2": [11.8, 12.9, "at once"], "optB88-vdW": [9.5, 11.2, 12.2], "spread": [2.3, 1.7, null]}}}, "fastest_reaction_by_r²SCAN+rVV10_at_400_C": {"equation": "SiH₂I₂ → SiH₂I* + I*", "doubts": ["Some of these results are doubtful; see the notes after them."], "sort": "scission of its Si–I bond", "reaction_energy_eV": {"r²SCAN+rVV10": -0.59, "rev-vdW-DF2": -0.29, "optB88-vdW": -0.3, "spread": "0.30 eV (51%)"}, "vibrations": "from the clean face and estimated", "notes_on_the_results": {"doubts": ["No barrier was found on the path to its product. By r²SCAN+rVV10 at 400 °C its product mostly falls back, so its rate rests on the assumed further step, and would be higher if that is quicker, as when its parts move apart on the metal or one of them desorbs.", "That nothing hinders its way from the gas is the learned potential's finding alone."]}}, "log10_rate_of_the_fastest_reaction_per_site_per_second": {"r²SCAN+rVV10": [-7.3, -8.4, -9.0], "rev-vdW-DF2": [-10.2, -10.6, -10.9], "optB88-vdW": [-10.1, -10.6, -10.8], "spread": [2.9, 2.2, 1.9]}}}, "comparison": {"about": "These are calculated steps on ideal slabs, and no forecast of whether or where a film grows, even where the methods agree. A rule that we built on such steps called 22 of 50 published cases of selective deposition rightly (44%), where always saying “no selectivity” gets 25. What follows comes from the same states as the rates above. The precursor's uptake is how often an empty site gains it for at least a second. Where the bound molecule stays that long, every collision is assumed to count, less any that a calculated saddle before that state turns back. Otherwise it's the collisions times the chance of its likeliest reaction that leaves its central atom there. It has a range where a product can fall back or carry that atom off, or where the whole molecule, if it ignored its neighbours, would fill most sites but leaves within a second, as the further step that uses that state up takes a second or no time. Where r²SCAN+rVV10 has a by-product leave within that second, its calculated exit is the further step, and gives no range. By our own criterion the inhibitor stays where a lone molecule takes the layer's form within 100 s at 100 Pa, and then can't return to the gas within a second. A form that loses an H to a metal, or an acidic one to a bare metallic nitride's N or a metal's adsorbed O (whose hop to the metal is assumed), stays instead unless it's over 0.2 eV uphill in free energy, with that H adsorbed or gone as H₂ at 0.1 Pa, and always where we lack the H's energy. The layer is then taken to be complete, unless heat removes one of its molecules, or takes one over the top of a scission on a metal (other than a β hydrogen's), within a second, which may only thin it, and the precursor then has no rate. Nor has it where a form that wouldn't last crosses such a top, or loses one of two fragments other than H, sooner than it returns to the gas. Otherwise, where no form stays the surface is taken to be clean, though a few molecules may still break there, and where only another form does, whose layer wasn't calculated, the precursor has no rate. A layer is full by our own cut-off on what a further molecule gains, and a missing molecule's site is as it was before the inhibitor came. Further bonds, cross-links and reactions of a molecule's leftover ligands are left out, and only a few sorts of loss were searched. A form that has given off a by-product is assumed not to return, though on a hydroxylated oxide it might, by taking a neighbouring OH's proton.", "the_inhibitor's_fate": {"Cu(111)": {"r²SCAN+rVV10": ["stays", "may decompose", "thins or decomposes"], "rev-vdW-DF2": ["stays", "thins or decomposes", "thins or decomposes"], "optB88-vdW": ["stays", "thins or decomposes", "thins or decomposes"]}, "SiOCH": {"r²SCAN+rVV10": ["reacts too slowly to stay", "reacts too slowly to stay", "reacts too slowly to stay"], "rev-vdW-DF2": ["reacts too slowly to stay", "reacts too slowly to stay", "reacts too slowly to stay"], "optB88-vdW": ["reacts too slowly to stay", "reacts too slowly to stay", "reacts too slowly to stay"], "HSE06-D3(BJ)": ["reacts too slowly to stay", "reacts too slowly to stay", "reacts too slowly to stay"], "ωB97M-V": ["reacts too slowly to stay", "reacts too slowly to stay", "reacts too slowly to stay"]}}, "log10_of_the_precursor's_uptake_on_Cu(111)_over_that_on_SiOCH": {"without the inhibitor": {"r²SCAN+rVV10": [9.4, 8.5, 8.0], "rev-vdW-DF2": [10.0, 9.0, 8.4], "optB88-vdW": [8.3, 7.7, 7.3], "spread": [1.7, 1.3, 1.1]}}, "at_400_C": {"the inhibitor": "By r²SCAN+rVV10, on Cu(111) the inhibitor may decompose, and on SiOCH it reacts too slowly to stay. On Cu(111) the layer's form lasts only if the H that it loses is carried off. On Cu(111) heat breaks up a better-held molecule of the layer in very roughly 10^-2 s (C₄H₉S* → C₄H₉* + S*, +1.4 eV), though its fragments lie so high, where its path ended, that they would nearly always rejoin. What that leaves can differ from the calculated gap.", "without the inhibitor": "By r²SCAN+rVV10, on Cu(111) the precursor binds by 2.6 eV and stays, and is assumed to be taken up at every collision, which is an upper limit, as any barrier on its way in is left out. On Cu(111) its bound state already has a bond far longer than in the gas, and so is partly reacted. On SiOCH the precursor is taken up by reacting (O–H* + SiH₂I₂ → O–SiH₂I* + HI), at about 10^-4 s⁻¹. Its calculated uptake is at least tenfold faster on Cu(111) by all 3 methods."}}, "run_times": {"about": "Measured hours of all the calculations that this pair draws on, most of which other records share. A card is a GPU.", "programs": ["dft", "dft", "PET-MAD-S 1.6.0", "dft-python", "simple-dftd3 1.7"], "r²SCAN+rVV10": {"core_hours": 1302.17}, "rev-vdW-DF2": {"core_hours": 185.1}, "optB88-vdW": {"core_hours": 220.72}, "HSE06-D3(BJ)": {"core_hours": 19.38, "card_hours": 0.04}, "ωB97M-V": {"core_hours": 25.85, "card_hours": 0.08}, "searches, and other runs": {"core_hours": 724.76, "card_hours": 0.2}}}